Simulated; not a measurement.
{"formula": "ScSiSe3", "space_group": "R-3", "property": "vacancy", "of": {"defect": "Si vacancy", "charge": 0}, "method": {"name": "r²SCAN+rVV10 supercell, relaxed in a fixed cell", "program": "dft", "known_error": "In 25 pure metals the vacancy's energy was 0.3 eV from the measured one on average and up to 1.1 eV off, and five vacancies other than O's in compounds with a gap were 0.2 to 1.1 eV too low; no alloy or metallic compound was checked, and of magnetic compounds only two oxides, whose O vacancies were 0.3 and 0.9 eV too high."}, "notes": ["It is in a supercell of 70 atoms that repeats every 11.9 Å.", "In the compound the chemical potential of Si is at most its element's, and wherever it is lower, the vacancy costs less by as much.", "Only the neutral defect was calculated, though in a crystal with a gap a charged one may cost less.", "The remaining notes are on the crystal's structure and ground state.", "The gap in r²SCAN+rVV10 is typically 20 to 30% too narrow, by our tests."], "caution": "Some of these results are doubtful; see the notes after them.", "structure": {"cell": {"a": 6.492, "c": 19.977}, "sites": [["Sc", "6c", 0, 0, 0.1664], ["Si", "6c", 0, 0, 0.4437], ["Se", "18f", -0.0004, 0.34, 0.5857]], "relaxed_in": "r²SCAN+rVV10", "starting_structure": "a guess, made by putting other elements into another crystal's structure, and relaxing or resizing it with learned potentials"}, "values": {"formation_energy_with_its_atom_put_in_its_element_eV": 2.86, "element_as": "Si (space group Fd-3m)", "change_of_net_moment_muB": 0.0}, "ground_state": {"method": "r²SCAN+rVV10", "program": "dft", "energy_above_hull_meV_per_atom": 0, "magnetic_order": "none"}, "notes_on_the_results": {"notes": ["With no atom moved, it would take 4.77 eV in a run without spin, and perhaps far less with spin.", "Relaxing moves the nearest atoms: 1 Si by 0.25 Å inwards; 3 Se by between 1.35 Å inwards and 0.21 Å outwards. The distances that shorten by 0.4 Å or more, to under 3.6 Å, are 1 Se–Se from 3.83 to 2.40 Å, 1 Se–Si from 3.60 to 2.32 Å, 1 Se–Se from 3.83 to 3.27 Å and 1 Se–Se from 4.08 to 3.53 Å.", "The crystal's gap in r²SCAN+rVV10 is 1.46 eV, and the vacancy leaves 2.0 electrons in it, about 0.4 eV above the valence band.", "A learned potential (PET-OMat) gave DFT its first guess, and found no other low minimum by pushing the atoms around this vacancy. A further starting structure for DFT had a new bond between two of the vacancy's anions. That gave the lowest form. Also relaxed: the same site from its first guess, 0.60 eV higher (its largest move is Si's 1.12 Å and its shortest new contact is Se–Si at 2.49 Å)."]}, "run_times": {"this_property": ["The learned potential PET-OMat, relaxations of a supercell with a vacancy (69 atoms, 1 defect position): 29 s on 16 vCPUs (Intel Xeon).", "r²SCAN+rVV10 relaxation in a fixed cell, 6 runs (4 k-points): from 29 s (69 atoms, 6 steps) to 77 s (69 atoms, 12 steps) on 16 vCPUs (AMD EPYC), summing to 4.6 min.", "r²SCAN+rVV10 single point, 9 runs (69 atoms): from 15 s (4 k-points) to 2.2 min (3×3×3 k-mesh) on 16 vCPUs (AMD EPYC), summing to 6.8 min.", "r²SCAN+rVV10 single point, 2 runs (10 atoms): 8 s (28 k-points) and 15 s (189 k-points) on 4 vCPUs (AMD EPYC).", "Together these used 3.2 vCPU-hours.", "Its runs, timed or not, include those on the perfect crystal, but not any shared ones behind its element's energy."]}}